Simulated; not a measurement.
{"formula": "WFeNiIr", "space_group": "I-4m2", "property": "relaxed structure and formation energy", "method": {"name": "r²SCAN", "program": "dft", "known_error": "On magnetic metals in our tests, it missed measured formation enthalpies by 0.08 eV per atom and volumes by 2% on average. Its competing phases and elements may have used any of our builds. Put on one zero, their energies agreed within 0.13 meV per atom in nine of ten, but about one magnetic run in fifty ended in another state."}, "notes": ["A learned potential took the relaxation's first steps, and DFT finished it. No distortion of lower symmetry was looked for, except any that an order of spins or orbitals brings, so the crystal may be unstable against one.", "The values with spin–orbit coupling rest on a further run, with no atom moved and the spins started along c. All the others leave it out.", "The hull is built from a list of measured and predicted phases of these elements, in the same method. Most of those were relaxed by a learned potential and then loosely by DFT, which in a few left the potential's cell as it was.", "In our tests the cohesive energies of 22 transition metals missed by 0.4 eV per atom on average, and a compound carries its elements' errors in proportion.", "The states at the Fermi level are averaged over about 0.1 eV.", "Our list of phases has no other structure of this formula, so none was compared.", "r²SCAN puts the magnetic metals Cr, Fe and Co too low in energy beside many of their compounds, so one that has been made can seem unstable, most of all where that element is among its competing phases. In our tests, the formation energies of CoSb, Co₂P, Zr₂Co, HfCo₂, FeGe, FeSi and Cr₃Si lay about 0.1 to 0.2 eV per atom above measured ones, but those of Pt's alloys with Cr or Fe (CrPt₃, FePt, FePt₃ and Fe₃Pt) lay about as far below.", "r²SCAN can give a metal moments that are too large, or that the real one lacks, and can choose the wrong order."], "values": {"formation_energy_eV_per_atom": -0.139, "energy_above_hull_meV_per_atom": 64, "cohesive_energy_eV_per_atom": 6.24, "band_gap_eV": 0.0, "states_at_fermi_level_per_eV_per_atom": 0.48, "unenhanced_sommerfeld_coefficient_mJ_per_K2_per_mol_of_atoms": 1.12, "density_g_per_cm3": 15.61, "volume_Å3_per_atom": 13.05, "magnetic_order": "ferromagnetic", "kind_of_order_is_decided_in_this_method": true, "net_moment_μB_per_formula_unit": 2.68, "formation_energy_with_spin_orbit_eV_per_atom": -0.138, "band_gap_with_spin_orbit_eV": 0.0, "states_at_fermi_level_with_spin_orbit_per_eV_per_atom": 0.48, "dimensions_of_bonding": 3, "is_polar": false, "nearest_neighbours_Å": {"Ni–Ir": 2.63, "W–Fe": 2.63}, "neighbours": {"W": "4 Fe at 2.63 Å, 4 Ni at 2.65 Å and 4 Ir at 2.65 Å [cuboctahedron]", "Fe": "4 W at 2.63 Å, 4 Ni at 2.65 Å and 4 Ir at 2.65 Å [cuboctahedron]", "Ni": "4 Ir at 2.63 Å, 4 W at 2.65 Å and 4 Fe at 2.65 Å [cuboctahedron]", "Ir": "4 Ni at 2.63 Å, 4 W at 2.65 Å and 4 Fe at 2.65 Å [cuboctahedron]"}, "shortest_distances_of_other_pairs_Å": {"W–W": 3.72, "Fe–Fe": 3.72, "Ni–Ni": 3.72, "Ir–Ir": 3.72}, "lowest_mixture_of_other_formulas": [{"formula": "FeNi", "space_group": "P4/mmm", "share_of_atoms": 0.5, "formation_energy_eV_per_atom": -0.105, "structure_is_from": "the Materials Project"}, {"formula": "WIr", "space_group": "Pmma", "share_of_atoms": 0.5, "formation_energy_eV_per_atom": -0.301, "structure_is_from": "the Materials Project"}], "energy_above_that_mixture_meV_per_atom": 64}, "structure": {"cell": {"a": 3.723, "c": 7.53}, "sites": [["W", "2a", 0, 0, 0], ["Fe", "2b", 0, 0, 0.5], ["Ni", "2c", 0, 0.5, 0.25], ["Ir", "2d", 0, 0.5, 0.75]], "relaxed_in": "r²SCAN", "before_relaxation": {"source": "a calculated one from the Alexandria database", "space_group": "I-4m2", "cell": {"a": 3.727, "c": 7.626}, "sites": [["W", "2a", 0, 0, 0], ["Fe", "2b", 0, 0, 0.5], ["Ni", "2c", 0, 0.5, 0.25], ["Ir", "2d", 0, 0.5, 0.75]]}}, "notes_on_the_results": {"notes": ["The formation energy is relative to bcc W, ferromagnetic bcc Fe, ferromagnetic fcc Ni and fcc Ir."]}, "run_times": {"relaxation_and_ground_state": ["The learned potential PET-OMat, first guess at the structure, which DFT may not use (4 atoms): 8 s on 4 vCPUs (AMD EPYC).", "r²SCAN single point, 6 runs: from 7 s (4 atoms, 200 k-points, spin-polarised) to 27 s (8 atoms, 432 k-points, spin-polarised, light settings) on 4 vCPUs (AMD EPYC), summing to 87 s.", "r²SCAN single point, 7 runs (spin-polarised): from 16 s (8 atoms, 512 k-points, light settings) to 44 s (16 atoms, 480 k-points) on 16 vCPUs (AMD EPYC), summing to 2.8 min.", "r²SCAN relaxation (4 atoms, 800 k-points, spin-polarised, 5 steps): 17 s on 4 vCPUs (AMD EPYC).", "r²SCAN relaxation, 4 runs (spin-polarised): from 21 s (8 atoms, 400 k-points, 5 steps) to 37 s (16 atoms, 200 k-points, 5 steps) on 16 vCPUs (AMD EPYC), summing to 1.7 min.", "r²SCAN single point with band energies (4 atoms, 3,888 k-points, bands at 336 k-points, spin-polarised): 19 s on 16 vCPUs (AMD EPYC).", "r²SCAN single point with density of states (4 atoms, 3,456 k-points, spin-polarised): 10 s on 16 vCPUs (AMD EPYC).", "r²SCAN+SOC single point with density of states (4 atoms, 3,456 k-points): 37 s on 16 vCPUs (AMD EPYC).", "Together these used 97 vCPU-minutes."]}}